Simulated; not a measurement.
{"formula": "Sr2ZnSbAs", "space_group": "Cmc2_1", "property": "band gap", "method": {"name": "HSE06, without phonons or spin–orbit coupling, but for the values that name the coupling", "program": "dft"}, "notes": ["HSE06's band edges were sought on its k-mesh, at points where the ground state's bands lie at or near their edges, and where its own levels pointed to a narrower gap. So a place that symmetry doesn't fix is usually taken from those bands, and is only rough.", "The change that spin–orbit coupling makes to the gap is from HSE06 made self-consistent with it.", "In our tests on 16 gaps under 4 eV, HSE06 with the coupling was 0.2 eV narrower than measured on average, and it can be 1 eV narrower in an ionic crystal.", "Coordinates of k are in the reciprocal axes of the conventional cell."], "structure": {"cell": {"a": 4.412, "b": 18.491, "c": 7.268}, "sites": [["Sr", "4a", 0, 0.0122, 0], ["Sr", "4a", 0, 0.1946, 0.2496], ["Zn", "4a", 0, 0.3747, 0.0809], ["Sb", "4a", 0, 0.1657, 0.7494], ["As", "4a", 0, 0.428, 0.7753]], "relaxed_in": "r²SCAN+rVV10", "starting_structure": "a calculated one, made by putting other elements into a structure from the Materials Project or the Crystallography Open Database and relaxing it with the learned potential PET-OMat"}, "values": {"band_gap_eV": 0.7, "gap_type": "indirect", "valence_top_at": "Γ", "conduction_bottom_at": "near k = (0.48, 0.02, 0)", "least_direct_gap_eV": 1.37, "least_direct_gap_at": "near k = (0, 0.19, 0)", "band_gap_with_spin_orbit_eV": 0.63, "least_direct_gap_with_spin_orbit_eV": 1.31}, "ground_state": {"method": "r²SCAN+rVV10", "program": "dft", "energy_above_hull_meV_per_atom": 2, "band_gap_eV": 0.42, "band_gap_with_spin_orbit_eV": 0.36, "magnetic_order": "none"}, "notes_on_the_results": {"on_the_method": {"known_error": "In our tests on 27 semiconductors to which it gave under 1 eV, HSE06 missed the measured gap by 0.2 eV on average."}}, "run_times": {"this_property": ["HSE06 single point with band energies, 2 runs (10 atoms): 31 s (36 k-points, bands at 2 k-points) and 40 s (48 k-points, bands at 3 k-points) on 16 vCPUs (AMD EPYC).", "HSE06+SOC single point with band energies (10 atoms, 36 k-points, bands at 2 k-points): 3.0 min on 32 vCPUs (AMD EPYC).", "Together these used 1.9 vCPU-hours."]}}